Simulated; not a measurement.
{"formula": "Sr3Cu2FeO9", "space_group": "P-3m1", "property": "altermagnetism and spin splitting", "method": {"name": "r²SCAN", "program": "dft", "known_error": "Its classing of a given order agreed with a second analysis for all 137 antiferromagnets in our tests, so it is as sure as the calculated order and structure."}, "notes": ["In the calculated order, spins are opposed in all of the Cu–Cu pairs at 3.81 Å and in none of the Cu–Fe pairs at 3.85 Å. The real crystal's pattern can be another.", "The remaining notes are on the crystal's structure and ground state.", "r²SCAN binds monovalent Cu in oxides too weakly against divalent Cu and the metal, by about 0.1 eV for each Cu atom in our test against measurement. So it makes Cu₂O unstable against CuO and Cu, though the real one is stable.", "Without a U, r²SCAN can turn an insulating oxide or halide with moments into a metal.", "r²SCAN can give a metal moments that are too large, or that the real one lacks, and can choose the wrong order."], "values": {"is_altermagnet": false, "largest_spin_moment_within_a_sphere_μB": 2.43}, "structure": {"cell": {"a": 5.409, "c": 6.664}, "sites": [["Sr", "1a", 0, 0, 0], ["Sr", "2d", "1/3", "2/3", 0.3285], ["Cu", "2d", "1/3", "2/3", 0.8369], ["Fe", "1b", 0, 0, 0.5], ["O", "3e", 0.5, 0, 0], ["O", "6i", 0.1617, 0.8383, 0.6592]], "relaxed_in": "r²SCAN", "starting_structure": "a calculated one from the Alexandria database"}, "ground_state": {"method": "r²SCAN", "program": "dft", "energy_above_hull_meV_per_atom": 73, "magnetic_order": "antiferromagnetic"}, "notes_on_the_results": {"notes": ["It isn't an altermagnet, since a translation takes one spin's atoms to the other's, which makes the two spins' bands the same at every k-point. None of the orders that were searched is one."]}}